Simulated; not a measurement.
{"formula": "Ti2Mn2RhIrGa2", "space_group": "P-4m2", "property": "magnetic ordering temperature, exchange couplings and magnons", "method": {"name": "r²SCAN linear response, with a classical Monte Carlo", "program": "The DFT code and UppASD 6.0.2", "known_error": "On insulators it came within a fifth of the measured ordering temperature for 10 of 16 in our first test, but within a quarter for only 3 of 11 in a second, where it gave 0.5 to 5 times the measured one."}, "notes": ["The spins are turned slightly, with all the electrons free to relax, and the energy is mapped on E = −Σ J e·e over pairs of unit vectors, so a positive J favours parallel spins.", "The magnons are from linear spin-wave theory without anisotropy.", "The response is on a k-mesh of 147 points, with 172 empty bands and a smearing of 0.05 eV.", "The Curie–Weiss temperature is much rougher than an ordering temperature, and can have the wrong sign where couplings compete.", "A coupling's neighbours are the number of such pairs that an atom of its first site has, on average.", "With the same couplings, quantum spins S would have mean-field and Curie–Weiss temperatures (S + 1)/S times as large as these classical ones.", "For Cr, Mn, Fe and Ni, r²SCAN's couplings are about 1.1 to 1.7 times too strong (judging by Alaei et al., arXiv:2504.15764). Classical spins order too low, which partly hides that in the temperature.", "An element's sites are numbered as they come in the structure.", "The values leave out spin–orbit coupling.", "The remaining notes are on the crystal's structure and ground state.", "r²SCAN can choose the wrong magnetic order, or give one to a crystal that really has none."], "caution": "Some of these results are doubtful; see the notes after them.", "structure": {"cell": {"a": 4.432, "c": 5.847}, "sites": [["Ti", "2g", 0, 0.5, 0.2503], ["Mn", "1a", 0, 0, 0], ["Mn", "1c", 0.5, 0.5, 0.5], ["Rh", "1b", 0.5, 0.5, 0], ["Ir", "1d", 0, 0, 0.5], ["Ga", "2g", 0, 0.5, 0.7524]], "relaxed_in": "r²SCAN", "starting_structure": "a calculated one from the Open Quantum Materials Database"}, "values": {"neel_temperature_K": 484, "mean_field_temperature_K": 639, "curie_weiss_temperature_K": -809, "model_keeps_the_order": true, "magnon_bandwidth_meV": 105, "fastest_magnon_speed_km_per_s": 41, "mean_spins_with_what_they_induce_μB": {"Mn1": 4.05, "Mn2": 4.05}, "chief_couplings": [{"pair": "Mn1–Mn2", "distance_Å": 4.29, "neighbours": 8, "spins": "half opposed", "J_meV": -16.4}, {"pair": "Mn1–Mn1", "distance_Å": 4.43, "neighbours": 4, "spins": "opposed", "J_meV": -17.8}, {"pair": "Mn1–Mn1", "distance_Å": 5.85, "neighbours": 2, "spins": "opposed", "J_meV": -16.8}, {"pair": "Mn1–Mn1", "distance_Å": 6.27, "neighbours": 4, "spins": "parallel", "J_meV": 10.5}, {"pair": "Mn2–Mn2", "distance_Å": 4.43, "neighbours": 4, "spins": "opposed", "J_meV": -20.1}, {"pair": "Mn2–Mn2", "distance_Å": 5.85, "neighbours": 2, "spins": "opposed", "J_meV": -11.7}]}, "ground_state": {"method": "r²SCAN", "program": "dft", "energy_above_hull_meV_per_atom": 44, "magnetic_order": "antiferromagnetic"}, "notes_on_the_results": {"notes": ["In this calculation it is an insulator, with a gap of 0.18 eV. That is judged on a k-mesh, between whose points so narrow a gap may close.", "All of one atom's couplings add up to: Mn1 +172, Mn2 +149 meV. In such a sum each counts as positive where it favours this order. The model fades them out between 7 and 14 Å, and each sum is of the faded ones, though the chief couplings are given whole. Pairs that the crystal's symmetry relates have different couplings in this order, which no Heisenberg model on a rigid lattice would give. The couplings are therefore averaged for all but the magnons, and then add up to: Mn1 +165, Mn2 +142 meV. In the model, parallel spins lie 181 meV per spin above this order, with the structure held.", "In the model this order is stable against every small turn, so no spiral, canting or other order lies lower.", "Couplings that oppose this order cancel 32% of those that favour it. The Monte Carlo's figure is sensitive to errors in that share.", "The remaining notes are on the crystal's structure and ground state.", "Calculated moments can open a gap as narrow as this crystal's in one that is really a metal, as r²SCAN's do in TaSe₂, though a real gap may also be wider."]}, "run_times": {"this_property": ["r²SCAN single point (16 atoms, 75 k-points, spin-polarised, light settings): 19 s on 4 vCPUs (AMD EPYC).", "r²SCAN single point with exchange couplings (16 atoms, 147 k-points, spin-polarised): 5.7 min on 16 vCPUs (AMD EPYC).", "UppASD, classical Heisenberg Monte Carlo temperature scan with the model's ground state and spin waves (4 spins and 384 couplings per cell, supercells of some thousands of spins): 22 s on 16 vCPUs (Intel Xeon).", "Together these used 98 vCPU-minutes."]}}